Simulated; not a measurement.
{"formula": "Cu3Si", "space_group": "I4/mmm", "property": "phonon-limited electrical resistivity", "method": {"name": "Harmonic phonons and their coupling to the electrons by linear response in r²SCAN, without spin–orbit coupling, and then the Boltzmann equation, whose result our own script scales to the converged plasma energy", "program": "dft", "known_error": "In our tests it gave 0.35 to 1.6 times the measured resistivities of 37 compounds, and typically 0.85 times."}, "notes": ["The mesh of phonons stands for a supercell 12 Å wide. The electrons' smearing of 0.4 eV, with which the phonons were calculated, can hide a weak charge-density wave. For the sums over the Fermi surface, the phonons and their coupling were interpolated onto a much denser mesh.", "The resistivity that is given without an axis is the inverse of the conductivity's mean over directions, the mean free path is a mean too, and the plasma energy a root mean square.", "In our tests on 20 superconductors, λ in r²SCAN was typically 1.5 times the value inferred from experiment."], "caution": "Some of these results are doubtful; see the notes after them.", "values": {"resistivity_300K_microohm_cm": 5.8, "resistivity_by_axis_300K_microohm_cm": {"a": 5.4, "c": 6.7}, "resistivity_rise_300K_percent_per_K": 0.38, "resistivity_77K_microohm_cm": 0.75, "resistivity_of_8nm_wire_along_best_of_three_axes_300K_microohm_cm": 16, "current_weighted_mean_free_path_300K_nm": 16, "drude_lifetime_300K_fs": 16, "electronic_thermal_conductivity_by_wiedemann_franz_300K_W_per_m_K": 130, "plasma_energy_eV": 7.4, "plasma_energy_by_axis_eV": {"a": 7.6, "c": 6.9}, "root_mean_square_fermi_speed_1e6_m_per_s": 0.94, "states_of_both_spins_at_fermi_level_per_eV_per_atom": 0.27, "electron_phonon_coupling_lambda": 0.26, "transport_electron_phonon_coupling": 0.3, "phonon_energy_below_which_half_of_the_transport_coupling_lies_meV": 20, "phonon_energy_below_which_half_of_the_resistivity_at_77K_lies_meV": 16}, "measured": ["Measured on Cu3Si (phase not stated): resistivity 53 μΩ cm (film, 293 K)."], "structure": {"cell": {"a": 3.594, "c": 7.176}, "sites": [["Cu", "2a", 0, 0, 0], ["Cu", "4d", 0, 0.5, 0.25], ["Si", "2b", 0, 0, 0.5]], "relaxed_in": "r²SCAN", "starting_structure": "a calculated one from the Alexandria database"}, "ground_state": {"method": "r²SCAN", "program": "dft", "energy_above_hull_meV_per_atom": 35, "magnetic_order": "none"}, "notes_on_the_results": {"notes": ["The density of states is averaged over much less than 0.1 eV, and a mean over that range differs from it.", "In μΩ cm, the resistivity is 1207 times the transport coupling, λ_tr, over the square of the plasma energy in eV, times 0.93 for how fully 300 K excites the phonons, and times 0.94 for the rest: the current favours the states that scatter least, and the bands change within kT of the Fermi level. The rise with temperature and the value at 77 K are by Ziman's formula, which at 77 K lay 10 to 80% above the full Boltzmann equation in our tests.", "The wire is a square one along a, the best of three directions at right angles, whose walls scatter every electron diffusely. Wires in other directions may differ: in our two tests on cubic metals, they gave up to 7% more in NiAl, and about twice as much in ReO₃.", "The mean free path isn't scaled to the converged plasma energy, and its convergence with the mesh for the Fermi surface wasn't checked. With an eighth of the points on the mesh for the Fermi surface, the resistivity comes out within 1%, and the wire's differs by under 1%. The full mesh's density of states is within 3% of the converged one. The phonons' own mesh wasn't refined. At q = (0.5, 0, 0.5) in the reciprocal axes of the cell that is given, where a distortion would double the primitive cell, the phonons are merely interpolated, so an instability there could be missed.", "The remaining notes are on the crystal's structure and ground state.", "Another structure of this formula, one built by analogy in space group Pmmn, lies 22 meV per atom below the crystal."]}, "run_times": {"this_property": ["r²SCAN single point (4 atoms, 200 k-points): 3 s on 4 vCPUs (AMD EPYC).", "r²SCAN relaxation (4 atoms, 864 k-points, 6 steps): 7 s on 4 vCPUs (AMD EPYC).", "r²SCAN relaxation (4 atoms, 4,800 k-points, 6 steps): 9 s on 16 vCPUs (AMD EPYC).", "r²SCAN DFPT electron–phonon coupling with its ground state, Boltzmann resistivity and Eliashberg equations (4 atoms, 864 k-points, 32-point q-mesh, 16,384-point fine k- and q-mesh): 50 min on 16 vCPUs (AMD EPYC).", "Together these used 13 vCPU-hours."]}}